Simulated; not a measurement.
{"formula": "Ca2TaWO6", "space_group": "R3", "property": "phonon spectrum", "method": {"name": "harmonic phonons by finite displacements in r²SCAN+U", "program": "The DFT code for the forces and phonopy 4.13 for the interpolation, with our own scripts for the force constants and sums", "known_error": "In our tests of r²SCAN on magnetic insulators, mostly with a U, the highest optical frequency at Γ, without any longitudinal shift, was typically 1% from the measured one and at worst 35% (17 crystals), and the entropy, which lacks the spins' part, up to 22% too low (4)."}, "notes": ["The force constants are from frozen waves at 4 distinct wavevectors, on a superlattice that is at least 11 Å across.", "The LO–TO splitting is from Born charges and ε∞ found by perturbation theory with PBEsol+U, on the crystal as relaxed in PBEsol+U, with a U of 6.2 eV on W, so the longitudinal modes and the highest frequency are less sure than the rest.", "The optical frequencies at Γ are without the shift of the longitudinal modes.", "The sums over the modes are given whether or not the crystal survives to each temperature, and leave out anharmonicity, thermal expansion and the spins' part.", "An instability between the calculated wavevectors could be missed, as could a weak one to a uniform strain.", "The Debye temperature is that of a Debye spectrum with the same mean frequency, and can lie far from the usual one, which rests on the sound waves.", "The dispersion's lines are in the reciprocal axes of the conventional cell, and run from Γ up to the wave that doubles the primitive cell. A point with * is interpolated, which is least sure for the lowest branches, and can make a real mode imaginary. At ζ = 0 the longitudinal modes have their shift for that direction.", "Wavevectors q are in the reciprocal axes of the conventional cell.", "The values leave out spin–orbit coupling.", "The remaining notes are on the crystal's structure and ground state.", "The gap in r²SCAN+U may be too narrow, but a U on Mo or W can also open a gap in a crystal that is really a metal.", "The magnetic orders were compared without spin–orbit coupling, which is strong on W, and can change which is lowest.", "r²SCAN+U can choose the wrong magnetic order, or give one to a crystal that really has none."], "caution": "The crystal's structure or ground state is in some doubt; see the notes after the results.", "values": {"has_imaginary_modes": false, "highest_frequency_cm-1": 808, "optical_frequencies_at_gamma_cm-1": [116, 122, 122, 146, 177, 177, 216, 219, 219, 245, 245, 272, 272, 274, 322, 355, 355, 358, 409, 428, 428, 546, 575, 575, 663, 663, 806], "highest_longitudinal_frequency_at_gamma_cm-1": 807, "frequencies_at_zone_boundary_cm-1": {"q = (0, 1/2, 1)": [73, 85, 104, 111, 123, 133, 142, 158, 173, 192, 197, 211, 219, 264, 276, 306, 312, 344, 361, 383, 392, 400, 444, 454, 554, 559, 573, 666, 752, 804], "q = (1/2, 0, 1/2)": [85, 88, 104, 107, 130, 143, 147, 163, 165, 177, 202, 217, 230, 244, 262, 277, 306, 338, 347, 358, 387, 430, 455, 469, 606, 613, 618, 634, 748, 799], "q = (0, 0, 3/2)": [100, 100, 100, 111, 111, 113, 176, 204, 204, 204, 226, 226, 247, 247, 267, 267, 298, 332, 371, 371, 395, 421, 421, 424, 613, 613, 631, 631, 745, 795]}, "dispersion_cm-1": {"(ζ, 0, 0)": {"ζ = 0": [0, 0, 0, 116, 122, 124, 146, 177, 184, 216, 219, 223, 245, 248, 272, 274, 275, 322, 355, 358, 409, 425, 428, 456, 546, 575, 661, 663, 738, 806], "ζ = 3/4*": [78, 92, 105, 117, 119, 131, 157, 172, 179, 195, 205, 220, 251, 255, 266, 286, 300, 342, 353, 368, 383, 421, 438, 450, 568, 610, 630, 638, 747, 800], "ζ = 3/2": [73, 85, 104, 111, 123, 133, 142, 158, 173, 192, 197, 211, 219, 264, 276, 306, 312, 344, 361, 383, 392, 400, 444, 454, 554, 559, 573, 666, 752, 804]}, "(ζ, ζ, 0)": {"ζ = 0": [0, 0, 0, 116, 122, 124, 146, 177, 184, 216, 219, 223, 245, 248, 272, 274, 275, 322, 355, 358, 409, 425, 428, 456, 546, 575, 661, 663, 738, 806], "ζ = 1/3*": [87, 95, 100, 112, 121, 124, 134, 149, 181, 191, 202, 217, 228, 248, 274, 282, 321, 336, 357, 370, 392, 410, 456, 462, 562, 584, 611, 641, 753, 804], "ζ = 1/2": [73, 85, 104, 111, 123, 133, 142, 158, 173, 192, 197, 211, 219, 264, 276, 306, 312, 344, 361, 383, 392, 400, 444, 454, 554, 559, 573, 666, 752, 804]}, "(0, 0, ζ)": {"ζ = 0": [0, 0, 0, 122, 122, 129, 177, 177, 182, 219, 219, 220, 245, 245, 272, 272, 316, 346, 355, 355, 361, 415, 428, 428, 575, 575, 663, 663, 725, 807], "ζ = 3/4*": [61, 67, 86, 114, 116, 118, 171, 200, 204, 216, 219, 222, 232, 245, 268, 275, 302, 345, 363, 363, 378, 420, 424, 426, 582, 590, 651, 659, 733, 802], "ζ = 3/2": [100, 100, 100, 111, 111, 113, 176, 204, 204, 204, 226, 226, 247, 247, 267, 267, 298, 332, 371, 371, 395, 421, 421, 424, 613, 613, 631, 631, 745, 795]}}, "density_of_states": {"bin_width_cm-1": 50, "percent_of_modes": [0, 7, 15, 12, 10, 10, 6, 9, 6, 4, 0, 7, 5, 2, 2, 2, 3]}, "mean_frequency_cm-1": 327, "mean_frequency_by_element_cm-1": {"Ca": 197, "Ta": 184, "W": 170, "O": 421}, "debye_temperature_of_the_mean_frequency_K": 628, "widest_gap_cm-1": 77, "branch_groups": [{"branches": 24, "range_cm-1": [0, 469], "kinetic_energy_percent": {"O": 51, "Ca": 25, "W": 12, "Ta": 12}}, {"branches": 4, "range_cm-1": [546, 670], "kinetic_energy_percent": {"O": 98}}, {"branches": 1, "range_cm-1": [725, 755], "kinetic_energy_percent": {"O": 96}}, {"branches": 1, "range_cm-1": [795, 808], "kinetic_energy_percent": {"O": 99}}], "zero_point_energy_meV_per_atom": 60.9, "vibrational_free_energy_meV_per_atom": {"50 K": 61, "100 K": 59, "200 K": 48, "298 K": 30, "600 K": -64, "1000 K": -244}, "vibrational_entropy_J_per_K_mol_atoms": {"50 K": 1.4, "100 K": 5.6, "200 K": 14.4, "298 K": 21.6, "600 K": 36.9, "1000 K": 49.1}, "isochoric_heat_capacity_J_per_K_mol_atoms": {"50 K": 3.4, "100 K": 9.1, "200 K": 16.3, "298 K": 19.8, "600 K": 23.3, "1000 K": 24.3}, "isochoric_specific_heat_at_298_K_J_per_g_K": 0.366, "mean_on_site_force_constant_N_per_m": {"Ca": 110, "Ta": 508, "W": 403, "O": 204}, "rms_displacement_along_one_axis_at_298_K_Å": {"Ca": 0.094, "Ta": 0.056, "W": 0.055, "O": 0.09}, "rms_displacement_along_one_axis_at_0_K_Å": {"Ca": 0.051, "Ta": 0.026, "W": 0.026, "O": 0.059}, "rms_displacement_by_axis_at_298_K_Å": {"Ca": {"c": 0.113, "perpendicular to c": 0.083}, "Ta": {"c": 0.059, "perpendicular to c": 0.055}, "W": {"c": 0.056, "perpendicular to c": 0.054}, "O": {"c": 0.1, "perpendicular to c": 0.085}}}, "structure": {"cell": {"a": 5.61, "c": 13.734}, "sites": [["Ca", "3a", 0, 0, 0], ["Ca", "3a", 0, 0, 0.4978], ["Ta", "3a", 0, 0, 0.2313], ["W", "3a", 0, 0, 0.7311], ["O", "9b", 0.0062, 0.4143, 0.9744], ["O", "9b", 0.0861, 0.7305, 0.8102]], "relaxed_in": "r²SCAN+U (U = 3 eV on W)", "starting_structure": "a calculated one from the Alexandria database"}, "ground_state": {"method": "r²SCAN+U", "program": "dft", "energy_above_hull_meV_per_atom": 92, "magnetic_order": "antiferromagnetic"}, "notes_on_the_results": {"notes": ["The zone's boundary is listed only where a wave doubles the cell. The softest mode there has 32% of its kinetic energy on Ta, 26% on Ca, 25% on W and 17% on O. Ca moves furthest.", "The forces are those of its calculated antiferromagnetic order at 0 K.", "The remaining notes are on the crystal's structure and ground state.", "Another structure of this formula, one from the Materials Project in space group P2_1/c, lies 26 meV per atom below the crystal.", "The lowest calculated mixture of competing phases rests on the fitted energy of W, with which that metal's compounds are usually off by 0.1 eV for each of its atoms, and seldom by over 0.3. Alloys and other metal-rich compounds of W are left out in r²SCAN+U, and one of them might lower the mixture."]}, "run_times": {"this_property": ["r²SCAN+U single point, 93 runs (spin-polarised): from 14 s (20 atoms, 108 k-points) to 81 s (40 atoms, 54 k-points) on 16 vCPUs (Intel Xeon), summing to 69 min.", "PBEsol+U single point (20 atoms, 32 k-points, spin-polarised): 10 s on 4 vCPUs (Intel Xeon).", "PBEsol+U single point (20 atoms, 196 k-points, spin-polarised): 19 s on 16 vCPUs (Intel Xeon).", "PBEsol+U relaxation (20 atoms, 32 k-points, spin-polarised, 6 steps): 10 s on 16 vCPUs (Intel Xeon).", "PBEsol+U single point with band energies, 2 runs (20 atoms, 196 k-points, spin-polarised): 19 s (bands at 10 k-points) and 21 s (bands at 47 k-points) on 16 vCPUs (Intel Xeon).", "PBEsol+U DFPT permittivity and Born charges with their ground state (20 atoms, 32 k-points, further k-points of its own for the field's response, spin-polarised): 18 s on 16 vCPUs (Intel Xeon).", "phonopy, phonon spectrum and thermal properties from given force constants (10 atoms): 4 s on 4 vCPUs (AMD EPYC).", "phonopy, phonon density of states from given force constants (10 atoms): 2 s on 4 vCPUs (AMD EPYC).", "phonopy, phonon dispersion from given force constants (10 atoms): 2 s on 4 vCPUs (AMD EPYC).", "Together these used 19 vCPU-hours."]}}